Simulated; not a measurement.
{"formula": "RbInTe", "space_group": "Cmcm", "property": "orbital make-up of the electronic states", "method": {"name": "r²SCAN+rVV10, with Löwdin's projections of the states", "program": "our DFT code", "known_error": "In our tests on 61 crystals, our DFT code and VASP agreed within 0.05 eV on a centre and 1 point on a share nine times in ten, but another choice of orbitals often changes a share by 10 to 60% of itself, and typically moves a centre by 0.1 eV, or by 0.3 for an early metal's d and 0.7 for a metal's p."}, "notes": ["Our DFT code projects the states on free atoms' orbitals, made orthogonal by Löwdin's method, and our own script averages over energy, so counts and shares are approximate.", "A shell's centre is the mean energy of the middle 80% of its filled states, over all its element's atoms, and its marks are the means around their 10% and 90% points. Its count includes its share of the bonds, so a formally empty shell has one too.", "Energies are from the Fermi level, and states are counted down to −17 eV. A shell may have gaps between its marks, so its centre is a mean and needn't be a level. Weight in a distant band can pull a mark far out, and the centre too.", "Densities of states are of both spins, and are converged to about 5%, except beside narrow peaks and in dips. Those at the Fermi level are averaged over about 0.1 eV, so beside a steep edge they take in its tail.", "The empty d shell of Rb isn't projected on, though those of Ca, Sr and Ba are. So the other atoms' figures take in part of that weight, and can read up to about a fifth higher than they would beside one of those three.", "The rest of the states lies in shells that aren't named, such as most elements' outer s, or in no orbital, as between the atoms. Most metals' empty p shells aren't projected on, so their neighbours' counts and shares take in part of that weight.", "These states are calculated without spin–orbit coupling, which would split In 5p, Rb 4p and Te 5p."], "caution": "The crystal's structure or ground state is in some doubt; see the notes after the results.", "structure": {"cell": {"a": 4.456, "b": 19.05, "c": 5.453}, "sites": [["Rb", "4c", 0, 0.1737, 0.25], ["In", "4c", 0, 0.9717, 0.25], ["Te", "4c", 0, 0.3692, 0.25]], "relaxed_in": "r²SCAN+rVV10", "starting_structure": "a calculated one from the Open Quantum Materials Database"}, "values": {"filled_shells": {"Rb 4p": {"electrons_per_atom": 6.0, "centre_eV": -12.38, "lower_mark_eV": -12.6, "upper_mark_eV": -12.0}, "In 5s": {"electrons_per_atom": 1.3, "centre_eV": -5.63, "lower_mark_eV": -8.2, "upper_mark_eV": -2.1}, "In 5p": {"electrons_per_atom": 1.8, "centre_eV": null, "lower_mark_eV": null, "upper_mark_eV": -1.2}, "Te 5s": {"electrons_per_atom": 1.7, "centre_eV": -11.17, "lower_mark_eV": -12.2, "upper_mark_eV": -9.7}, "Te 5p": {"electrons_per_atom": 4.8, "centre_eV": -2.55, "lower_mark_eV": -4.6, "upper_mark_eV": -1.6}}, "states_at_the_fermi_level_per_eV_per_atom": 0.025, "mean_states_per_eV_per_atom_in_ranges_from_the_fermi_level": {"−1.5 to 0 eV": 0.16, "−0.3 to 0 eV": 0.033, "0 to 0.3 eV": 0.043, "0 to 1.5 eV": 0.17}, "shares_at_the_fermi_level_percent": {"In 5p": 37, "Te 5p": 27, "In 5s": 27, "the rest": 8}, "states_at_the_fermi_level_per_eV_per_atom_of_its_element": {"In 5s": 0.021, "In 5p": 0.028, "Te 5s": 0.0, "Te 5p": 0.021}}, "ground_state": {"method": "r²SCAN+rVV10", "program": "our DFT code", "energy_above_hull_meV_per_atom": 9, "magnetic_order": "none"}, "notes_on_the_results": {"notes": ["Part of In 5p lies far down, among the s bands, which pull its lower mark down to −9.8 eV, and can pull its centre too, which comes out at −3.44 eV, so neither is given as a value.", "Within 1.5 eV of the Fermi level the density of states, per eV and atom and averaged over about 0.1 eV, is highest (0.77) at the lower end of that range. Within 1.5 eV of the Fermi level it is lowest (0.017) at +0.05 eV.", "The remaining notes are on the crystal's structure and ground state.", "The ground state's bands, in r²SCAN+rVV10, touch or overlap only slightly, and that functional can close a real gap."]}, "run_times": {"this_property": ["Our DFT code, r²SCAN+rVV10 single point with density of states (6 atoms, 448 k-points, 2,700-point k-mesh for the density of states): 41 s on 16 vCPUs (Intel Xeon)."]}}